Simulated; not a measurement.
{"formula": "AuTeCl7", "space_group": "P-1", "property": "Bader charges", "method": {"name": "r²SCAN+rVV10, with Bader's analysis of the density", "program": "our DFT code", "known_error": "In our tests on over 100 crystals, our DFT code's and VASP's mean charges of an element differed by 0.01 e in the median, and by about 0.3 e at most, in perchlorates, where our DFT code's match a calculation with all the electrons."}, "notes": ["Sites are numbered by element in the order of the structure's list, and are given only where an element's atoms differ by 0.05 e or more.", "A Bader charge is not an oxidation state: in a salt it's usually smaller, and in an alloy it also counts how the atoms share the space.", "Our own script averages the atoms' charges, and gives any maximum of the density on a bond between two like atoms of a non-metal or metalloid to those atoms.", "The values leave out spin–orbit coupling."], "caution": "The crystal's structure or ground state is in some doubt; see the notes after the results.", "structure": {"cell": {"a": 7.486, "b": 7.194, "c": 9.544, "alpha": 76.7, "beta": 89.74, "gamma": 89.27}, "sites": [["Au", "2i", 0.0692, 0.265, 0.4681], ["Te", "2i", 0.3165, 0.7176, 0.2284], ["Cl", "2i", 0.0469, 0.155, 0.7138], ["Cl", "2i", 0.0905, 0.3806, 0.2233], ["Cl", "2i", 0.1921, 0.798, 0.9988], ["Cl", "2i", 0.2296, 0.7902, 0.5516], ["Cl", "2i", 0.3681, 0.3236, 0.4838], ["Cl", "2i", 0.424, 0.4098, 0.8514], ["Cl", "2i", 0.4314, 0.0216, 0.2085]], "relaxed_in": "r²SCAN+rVV10", "starting_structure": "a measured one from the Crystallography Open Database"}, "values": {"mean_charges_e": {"Au": 0.83, "Te": 1.87, "Cl": -0.39}, "charges_of_unlike_sites_e": {"Cl1": -0.36, "Cl2": -0.36, "Cl3": -0.4, "Cl4": -0.37, "Cl5": -0.38, "Cl6": -0.42, "Cl7": -0.41}, "mean_basin_volumes_Å3": {"Au": 19.9, "Te": 18.4, "Cl": 29.7}}, "ground_state": {"method": "r²SCAN+rVV10", "program": "our DFT code", "energy_above_hull_meV_per_atom": 0, "magnetic_order": "none"}, "notes_on_the_results": {"notes": ["The remaining notes are on the crystal's structure and ground state.", "The crystal's relaxation moved far from the starting structure.", "Its cell's b ends 7% shorter than in the measured structure from which it began. The calculation leaves out thermal and zero-point expansion.", "In our tests on crystals of molecules, so narrow a gap in r²SCAN+rVV10 was typically 25 to 40% narrower than HSE06's."]}, "run_times": {"this_property": ["Our DFT code, r²SCAN+rVV10 single point with Bader charges (18 atoms, 90 k-points): 21 s on 16 vCPUs (AMD EPYC)."]}}